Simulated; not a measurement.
{"formula": "Ag2Au6Sb", "space_group": "C2/m", "property": "relaxed structure and formation energy", "method": {"name": "r²SCAN", "program": "dft", "known_error": "On alloys and other crystals with few anions or none in our tests, it missed measured formation enthalpies by 0.05 eV per atom and volumes by 1.5% on average. Its competing phases and elements may have used any of our builds. Put on one zero, their energies agreed within 0.13 meV per atom in nine of ten, but about one magnetic run in fifty ended in another state."}, "notes": ["DFT took every step of the relaxation. No distortion of lower symmetry was looked for, except any that an order of spins or orbitals brings, so the crystal may be unstable against one.", "The values with spin–orbit coupling rest on a further run, with no atom moved. All the others leave it out.", "The hull is built from a list of measured and predicted phases of these elements, in the same method. Most of those were relaxed by a learned potential and then loosely by DFT, which in a few left the potential's cell as it was.", "In our tests the cohesive energies of 22 transition metals missed by 0.4 eV per atom on average, and a compound carries its elements' errors in proportion.", "The states at the Fermi level are averaged over about 0.1 eV.", "A label such as Au1 counts that element's sites, in the structure's order.", "The formation energy is relative to fcc Ag, fcc Au and rhombohedral Sb.", "Our list of phases has no other structure of this formula, so none was compared."], "structure": {"cell": {"a": 7.482, "b": 8.167, "c": 5.598, "beta": 99.83}, "sites": [["Ag", "4i", 0.3383, 0, 0.8373], ["Au", "4g", 0, 0.1707, 0], ["Au", "8j", 0.1657, 0.3329, 0.6698], ["Sb", "2c", 0, 0, 0.5]], "relaxed_in": "r²SCAN", "before_relaxation": {"source": "a calculated one from the Alexandria database", "space_group": "C2/m", "cell": {"a": 7.472, "b": 8.54, "c": 5.489, "beta": 97.74}, "sites": [["Ag", "4i", 0.3381, 0, 0.8369], ["Au", "4g", 0, 0.1655, 0], ["Au", "8j", 0.1653, 0.3377, 0.6671], ["Sb", "2c", 0, 0, 0.5]]}}, "values": {"formation_energy_eV_per_atom": 0.049, "energy_above_hull_meV_per_atom": 109, "cohesive_energy_eV_per_atom": 3.15, "band_gap_eV": 0.0, "states_at_fermi_level_per_eV_per_atom": 0.34, "unenhanced_sommerfeld_coefficient_mJ_per_K2_per_mol_of_atoms": 0.81, "density_g_per_cm3": 14.97, "volume_Å3_per_atom": 18.72, "magnetic_order": "none", "formation_energy_with_spin_orbit_eV_per_atom": 0.056, "band_gap_with_spin_orbit_eV": 0.0, "states_at_fermi_level_with_spin_orbit_per_eV_per_atom": 0.36, "dimensions_of_bonding": 3, "is_polar": false, "nearest_neighbours_Å": {"Au–Au": 2.73, "Ag–Ag": 2.77, "Ag–Sb": 2.89}, "neighbours": {"Ag": "1 Ag at 2.77 Å, 1 Sb at 2.89 Å and 12 Au at 3.02 to 3.16 Å", "Au1": "5 Au (2 at 2.74, 1 at 2.79 and 2 at 2.85 Å), 4 Ag (2 at 3.02 and 2 at 3.16 Å) and 2 Sb at 3.13 Å", "Au2": "5 Au at 2.73 to 2.85 Å, 2 Sb at 3.07 and 3.14 Å and 4 Ag (1 at 3.08, 2 at 3.09 and 1 at 3.15 Å)", "Sb": "2 Ag at 2.89 Å and 12 Au (4 at 3.07, 4 at 3.13 and 4 at 3.14 Å)"}, "lowest_mixture_of_other_formulas": [{"formula": "AgAu3", "space_group": "Pm-3m", "share_of_atoms": 0.741, "formation_energy_eV_per_atom": -0.06, "structure_is_from": "the Materials Project"}, {"formula": "AuSb2", "space_group": "Pa-3", "share_of_atoms": 0.167, "formation_energy_eV_per_atom": -0.059, "structure_is_from": "the Materials Project"}, {"formula": "Ag2Au3", "space_group": "P4/m", "share_of_atoms": 0.093, "formation_energy_eV_per_atom": -0.071, "structure_is_from": "OQMD"}], "energy_above_that_mixture_meV_per_atom": 109}, "notes_on_the_results": {"notes": ["No lower state came from starting with parallel spins."]}, "run_times": {"relaxation_and_ground_state": ["The learned potential PET-MAD, first guess at the structure, which DFT may not use (9 atoms): 14 s on 4 vCPUs (Intel Xeon).", "r²SCAN single point, 4 runs (9 atoms): from 8 s (48 k-points, spin-polarised) to 12 s (196 k-points, light settings) on 4 vCPUs (AMD EPYC), summing to 41 s.", "r²SCAN single point, 5 runs (9 atoms): from 7 s (196 k-points, spin-polarised, light settings) to 10 s (540 k-points) on 16 vCPUs (AMD EPYC), summing to 41 s.", "r²SCAN relaxation, 4 runs (9 atoms): from 17 s (216 k-points, 7 steps) to 29 s (240 k-points, 15 steps) on 16 vCPUs, summing to 90 s.", "r²SCAN relaxation (9 atoms, 80 k-points, 4 steps): 14 s on 4 vCPUs (Intel Xeon).", "r²SCAN single point with band energies (9 atoms, 270 k-points, bands at 366 k-points): 18 s on 16 vCPUs (AMD EPYC).", "r²SCAN single point with density of states (9 atoms, 147 k-points, 1,176-point k-mesh for the density of states): 9 s on 16 vCPUs (AMD EPYC).", "r²SCAN+SOC single point with density of states (9 atoms, 147 k-points, 1,176-point k-mesh for the density of states): 44 s on 16 vCPUs (AMD EPYC).", "Together these used 58 vCPU-minutes."]}}